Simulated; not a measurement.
{"formula": "LiSn3Sb(PO4)6", "space_group": "R3", "property": "Mössbauer parameters", "of": {"nucleus": "119Sn"}, "method": {"name": "r²SCAN", "program": "dft", "known_error": "In our tests its isomer shifts missed 27 measured ones by 0.12 mm/s on average, and its splittings were typically a quarter off, and too large for tin(II)."}, "notes": ["The parameters are for atoms at rest. Velocities are for the γ ray of 23.87 keV. The splitting has the sign of eQVzz, for the excited level's tabulated quadrupole moment Q of −132 mb (Stone, IAEA, INDC(NDS)-0833, 2021). A site's number counts its element's sites in the structure's order.", "The isomer shift is against CaSnO₃ or SnO₂, from the density at the nucleus by a straight line that is fitted to the measured shifts of 27 sites. How well it ranks similar crystals hasn't been tested.", "Spin–orbit coupling is left out, which can move the gradients at and beside Sn and Sb. In our tests it moved some heavy elements' by next to nothing, and Bi's in Bi₂Se₃ by over half.", "The remaining notes are on the crystal's structure and ground state.", "The gap in r²SCAN is typically 20 to 30% too narrow, by our tests."], "values": {"sites": {"Sn1": {"isomer_shift_mm_per_s": -0.27, "quadrupole_splitting_mm_per_s": 0.23, "Vzz_1e21_V_per_m2": -2.8, "asymmetry": 0, "Vzz_axis": "along c"}, "Sn2": {"isomer_shift_mm_per_s": -0.31, "quadrupole_splitting_mm_per_s": -0.09, "Vzz_1e21_V_per_m2": 1.04, "asymmetry": 0, "Vzz_axis": "along c"}, "Sn3": {"isomer_shift_mm_per_s": -0.34, "quadrupole_splitting_mm_per_s": 0.13, "Vzz_1e21_V_per_m2": -1.52, "asymmetry": 0, "Vzz_axis": "along c"}}, "mean_isomer_shift_mm_per_s": -0.31}, "structure": {"cell": {"a": 8.388, "c": 22.532}, "sites": [["Li", "3a", 0, 0, -0.0004], ["Sn", "3a", 0, 0, 0.1304], ["Sn", "3a", 0, 0, 0.3366], ["Sn", "3a", 0, 0, 0.8408], ["Sb", "3a", 0, 0, 0.6331], ["P", "9b", 0.0004, 0.2916, 0.2356], ["P", "9b", 0.0063, 0.7154, 0.7329], ["O", "9b", 0.0075, 0.8025, 0.792], ["O", "9b", 0.0222, 0.8323, 0.0677], ["O", "9b", 0.0196, 0.2137, 0.1767], ["O", "9b", 0.0832, 0.8547, 0.3864], ["O", "9b", 0.0834, 0.8632, 0.6827], ["O", "9b", 0.1661, 0.4613, 0.564], ["O", "9b", 0.1863, 0.4415, 0.9513], ["O", "9b", 0.1983, 0.4487, 0.2503]], "relaxed_in": "r²SCAN", "starting_structure": "a calculated one from the Alexandria database"}, "ground_state": {"method": "r²SCAN", "program": "dft", "energy_above_hull_meV_per_atom": 0, "magnetic_order": "none"}, "notes_on_the_results": {"notes": ["By Löwdin's projections, Sn1's valence shell holds 0.74 s and 1.37 p electrons, of which the p orbital along the axis of Vzz holds 0.47 electrons, and the two across it 0.45 each on average; Sn2's valence shell holds 0.74 s and 1.36 p electrons, of which the p orbital along the axis of Vzz holds 0.45 electrons, and the two across it 0.46 each on average; Sn3's valence shell holds 0.73 s and 1.37 p electrons, of which the p orbital along the axis of Vzz holds 0.47 electrons, and the two across it 0.45 each on average. These counts move charge from anions to cations, so they compare only between sites with like neighbours, and to about 0.03 electron. In our tests an imbalance of under 0.2 electron followed the gradient poorly. In a few test crystals an s electron was worth about +3.6 mm/s of shift, and a p electron −0.4."]}, "run_times": {"this_property": ["r²SCAN single point with electric field gradients (35 atoms, 98 k-points): 25 s on 16 vCPUs (Intel Xeon).", "r²SCAN single point (35 atoms, 98 k-points): 37 s on 16 vCPUs (Intel Xeon).", "Together these used 17 vCPU-minutes."]}}